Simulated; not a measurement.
{"conductor": "TiSi2 (C54)", "space_group": "Fddd", "boundary": "(113) twin boundary", "disorientation_deg": 69, "guest": "Ta in place of Ti", "series": ["The resistance that guests add to the (113) twin boundary of TiSi2 (C54)", "The resistance that Ta adds to conductors' grain boundaries"], "method": "Landauer transmission at zero bias between two semi-infinite perfect crystals, from plane-wave PAW DFT in our DFT code, in r²SCAN, PBEsol and LAK (the meta-GGA of Lebeda, Aschebrock and Kümmel), all on one structure. The junction's potential comes from a slab of 128 atoms, with about 15 Å or more of each crystal, k-points that span 38 Å or more, a Gaussian smearing of 0.1 eV and no search for lower electronic states. Each crystal's potential comes from a bulk run of its own. The plane waves fade out smoothly around 360 eV in r²SCAN, 330 eV in PBEsol and 570 eV in LAK. The conductance per area, G, is averaged over the electrons' energies at 300 K, with the atoms at rest, and is summed over 823 inequivalent k-points in r²SCAN, which the program refined. With G₁ and G₂ the perfect crystals' ballistic conductances, the specific resistance is 1/G − (1/G₁ + 1/G₂)/2, a formula that takes the arriving electrons' directions to be randomised. 1 fΩ m² is 10⁻¹⁵ Ω m². Those sizes and methods are of the cell with 2.79 guests per nm². The clean boundary has the same cutoffs, in its own repeat.", "structure_found_by": "The clean boundary is flat, ordered and at 0 K. 7,218 trials on interatomic potentials, ranked by the learned potential PET-MAD, proposed its forms, at the crystal's own composition. r²SCAN relaxed the best in a periodic bicrystal, whose boundaries are about 14 Å apart, and this is the lowest that ended soundly, or the simplest that ties with it. It was then set between two perfect crystals at r²SCAN's lattice, which were held at the offset of that bicrystal's grains, and r²SCAN relaxed the 20 Å between them again, in a slab with about 7 Å or more of each. At 1.4 guests per nm², a learned potential proposed the guest's sites, r²SCAN relaxed 6 of them, and the lowest sound one was taken. Each denser cell starts from that site in a smaller repeat, with no new search, so it needn't be the lowest form at its coverage, and whether it would form wasn't calculated. Every cell was relaxed as a bicrystal with guests at one of its two boundaries, whose grains could part and slide, and then between perfect crystals as the clean one was. The guests are an ordered array, and not a random one. The dilute guest had no moment over 0.1 μB, so no cell has spin.", "tests": "On 15 ordered grain boundaries in 11 conductors, 25 Å of each crystal in the slab changed the resistance by at most 0.5%. Relaxing a region about 10 Å thicker around each of those boundaries changed its resistance by at most 2%. As a second code, SIESTA with TBtrans repeated 200 of our smaller ordered boundaries in PBEsol, on the same structures and by the same formula. Of those, 95 had a guest, and 183 were drawn at random. It gave no result on 2 more. Our DFT code's whole resistance differed from SIESTA's by a median 1.3%, and by at most 20%. In seven null tests, in which the guest was the host's own atom in a shaken supercell, the resistance came within 1.5% of the clean boundary's, and our margin for a real change is twice that. Without the refined run, what the guests add in the main method moved by a median 0.2% of the clean boundary's resistance, and by at most 3%, in 51 cells of 19 cases. A null test at copper's coherent twin was then 3.6% off, so without that run the margin is 7% at a boundary that reflects under a tenth.", "lab_check": "We found no usable measurement of what a known amount of an impurity adds to a boundary's resistance. On elemental metals' clean boundaries this method missed its lab check, as in earlier studies, since real polycrystals resisted up to several times as much.", "the_dilute_site": {"about": "In r²SCAN, PBEsol and RPBE, on r²SCAN's structures, scaled to each method's lattice, at a fixed length and at 0 K. A negative energy favours the boundary over the guest's lowest such site in the bulk. In 20 tests, twice the area moved such an energy by about 0.04 eV on average (3 to 6% of the mean size), and by 0.2 eV at most. The lab check above isn't of these energies.", "sort": "in place of Ti", "distance_from_the_boundary's_plane_A": 3.54, "segregation_energy_eV": {"r²SCAN": 0.13, "PBEsol": 0.12, "RPBE": 0.11}}, "by_coverage": [{"guests_per_nm2": 1.4, "guests'_spacing_along_their_rows_and_between_those_A": [8.3, 8.6], "doubts": ["Some of these results are doubtful; see the notes after them."], "results": {"r²SCAN": {"specific_resistance_fOhm_m2": 1.76, "conductance_per_fOhm_m2": 0.2921, "perfect_crystal's_ballistic_conductance_per_fOhm_m2": 0.601, "percent_of_channels_reflected": 51.4, "program's_estimate_of_the_k_sum's_error_in_the_conductance_percent": 0.7}, "PBEsol": {"specific_resistance_fOhm_m2": 1.75, "conductance_per_fOhm_m2": 0.2929, "perfect_crystal's_ballistic_conductance_per_fOhm_m2": 0.6, "percent_of_channels_reflected": 51.2, "program's_estimate_of_the_k_sum's_error_in_the_conductance_percent": 0.7}, "LAK": {"specific_resistance_fOhm_m2": 1.74, "conductance_per_fOhm_m2": 0.2942, "perfect_crystal's_ballistic_conductance_per_fOhm_m2": 0.604, "percent_of_channels_reflected": 51.3, "program's_estimate_of_the_k_sum's_error_in_the_conductance_percent": 0.7}}, "clean_boundary's_specific_resistance_fOhm_m2": {"r²SCAN": 1.67, "PBEsol": 1.66, "LAK": 1.66}, "added_resistance_fOhm_m2": {"r²SCAN": 0.09, "PBEsol": 0.09, "LAK": 0.08}, "added_as_percent_of_the_clean": {"r²SCAN": 5, "PBEsol": 6, "LAK": 5}, "agreement": "All 3 methods with a value have it raise the resistance, by 5% to 6%.", "in_r²SCAN": {"guest's_neighbours_within_1.25_times_its_shortest_bonds_A": {"Si": [2.5, 2.56, 2.58, 2.59, 2.74, 2.75, 2.79, 2.8, 2.81, 2.82], "Ti": [3.15]}, "widening_over_the_clean_boundary_A": 0.01, "grains'_slide_from_the_start_A": 0.02, "largest_change_in_a_distance_under_3.5_A_from_the_start_A": 0.02, "guest's_Bader_charge_e": 0.86}, "notes_on_the_results": {"doubts": ["In r²SCAN and PBEsol and LAK this cell or the clean one lacks the second, refined self-consistent run, so their difference is less sure."]}}, {"guests_per_nm2": 2.79, "guests'_spacing_along_their_rows_and_between_those_A": [4.8, 7.5], "doubts": ["Some of these results are doubtful; see the notes after them."], "results": {"r²SCAN": {"specific_resistance_fOhm_m2": 1.91, "conductance_per_fOhm_m2": 0.2795, "perfect_crystal's_ballistic_conductance_per_fOhm_m2": 0.6, "percent_of_channels_reflected": 53.4, "program's_estimate_of_the_k_sum's_error_in_the_conductance_percent": 0.6}, "PBEsol": {"specific_resistance_fOhm_m2": 1.91, "conductance_per_fOhm_m2": 0.2797, "perfect_crystal's_ballistic_conductance_per_fOhm_m2": 0.6, "percent_of_channels_reflected": 53.4, "program's_estimate_of_the_k_sum's_error_in_the_conductance_percent": 0.7}, "LAK": {"specific_resistance_fOhm_m2": 1.89, "conductance_per_fOhm_m2": 0.2822, "perfect_crystal's_ballistic_conductance_per_fOhm_m2": 0.604, "percent_of_channels_reflected": 53.3, "program's_estimate_of_the_k_sum's_error_in_the_conductance_percent": 0.6}}, "clean_boundary's_specific_resistance_fOhm_m2": {"r²SCAN": 1.67, "PBEsol": 1.66, "LAK": 1.66}, "added_resistance_fOhm_m2": {"r²SCAN": 0.24, "PBEsol": 0.25, "LAK": 0.23}, "added_as_percent_of_the_clean": {"r²SCAN": 14, "PBEsol": 15, "LAK": 14}, "agreement": "All 3 methods with a value have it raise the resistance, by 14% to 15%.", "in_r²SCAN": {"guest's_neighbours_within_1.25_times_its_shortest_bonds_A": {"Si": [2.5, 2.56, 2.57, 2.6, 2.74, 2.75, 2.8, 2.8, 2.8, 2.81], "Ti": [3.15]}, "widening_over_the_clean_boundary_A": 0.02, "grains'_slide_from_the_start_A": 0.03, "largest_change_in_a_distance_under_3.5_A_from_the_start_A": 0.05, "guest's_Bader_charge_e": 0.86}, "notes_on_the_results": {"doubts": ["In r²SCAN and PBEsol and LAK this cell or the clean one lacks the second, refined self-consistent run, so their difference is less sure."]}}], "the_boundary": {"about": "In r²SCAN, for the clean boundary in the periodic bicrystal. A bond joins unlike atoms within 3.47 Å. An atom is disturbed if its neighbours lie, as a root mean square, over a tenth of the shortest bond from their places in either grain.", "lattice_constants_A": [4.779, 8.228, 8.521], "energy_J_m2": 1.369, "excess_volume_A3_per_A2": 0.21, "repeat's_area_A2": 35.8, "the_boundary's_plane_is": "no mirror or glide plane", "disturbed_atoms_per_nm2": 33.5, "net_bonds_missing_per_nm2": 5.6, "shortest_distances_A": {"bicrystal": {"Si–Si": 2.27, "Si–Ti": 2.44, "Ti–Ti": 3.12}, "bulk": {"Si–Si": 2.52, "Si–Ti": 2.55, "Ti–Ti": 3.19}}}, "structure_at_2.79_guests_per_nm2": {"guest's_place_among_the_atoms_between_counted_from_0": 17, "repeat_in_the_plane_A": [[4.7576, 0.0, 0.0], [-1.1574, 7.5218, 0.0]], "lower_crystal": {"fills_the_heights_below_A": 4.001, "vectors_A": [[-4.7576, 0.0, 0.0], [1.1574, -7.5218, 0.0], [-2.3574, 3.4055, 2.3408]], "atoms_A": [["Ti", 4.759, 3.457, 8.976], ["Ti", 5.938, 2.961, 6.05], ["Si", 8.273, 1.912, 2.743], ["Si", 5.961, 3.019, 3.504], ["Si", 8.339, 1.812, 5.259], ["Si", 3.537, 4.111, 6.84]]}, "atoms_between_A": [["Ti", 3.559, 4.169, 4.293], ["Si", 1.138, 0.705, 4.497], ["Si", 1.158, 5.318, 5.08], ["Si", 3.58, 1.809, 5.247], ["Si", 3.603, 6.429, 5.844], ["Ti", 1.181, 2.965, 6.042], ["Ti", 2.361, 0.048, 6.635], ["Si", 3.542, 4.119, 6.845], ["Si", -0.041, 1.2, 7.413], ["Si", 1.229, 5.204, 7.6], ["Si", 2.423, 2.299, 8.137], ["Ti", 3.581, 6.372, 8.386], ["Ti", -0.001, 3.454, 9.003], ["Si", 2.333, -0.009, 9.174], ["Si", 2.335, 4.662, 9.802], ["Si", 0.035, 1.072, 9.932], ["Si", 0.04, 5.727, 10.522], ["Ta", 2.368, 2.271, 10.711], ["Ti", 2.395, 6.833, 11.339], ["Si", -0.01, 3.47, 11.581], ["Si", 1.186, 0.455, 12.144], ["Si", 2.514, 4.429, 12.491], ["Si", 3.754, 1.524, 12.654], ["Ti", 0.013, 5.649, 13.058], ["Ti", 1.2, 2.618, 13.767], ["Si", 2.423, 6.615, 13.778], ["Si", 3.478, 1.503, 14.905], ["Si", 1.245, 4.821, 15.08], ["Si", 1.171, 0.417, 15.259], ["Ti", 3.6, 3.928, 15.589], ["Ti", 2.486, 6.777, 16.239], ["Si", 1.227, 2.668, 16.407], ["Si", 0.052, 5.636, 17.045], ["Si", 3.543, 1.61, 17.298], ["Si", 2.408, 4.458, 17.784], ["Ti", 1.192, 0.482, 17.941], ["Ti", 0.048, 3.374, 18.58], ["Si", 2.448, 6.815, 18.774], ["Si", 2.404, 2.216, 19.401], ["Si", 0.0, 5.72, 19.553], ["Si", -0.021, 1.108, 20.119], ["Ti", 2.4, 4.581, 20.329], ["Ti", 1.228, 7.48, 20.912], ["Si", 0.046, 3.419, 21.121], ["Si", 3.627, 6.331, 21.71], ["Si", 2.358, 2.314, 21.894], ["Si", 1.178, 5.221, 22.465], ["Ti", 0.002, 1.166, 22.664], ["Ti", 3.581, 4.078, 23.254], ["Si", 2.404, 0.019, 23.46], ["Si", 1.22, 2.926, 24.052], ["Si", 3.558, 6.435, 24.22]], "upper_crystal": {"fills_the_heights_above_A": 24.513, "vectors_A": [[4.7576, 0.0, 0.0], [-1.1574, 7.5218, 0.0], [2.3574, -3.4055, 2.3408]], "atoms_A": [["Ti", -1.177, 4.076, 23.255], ["Ti", -2.356, 4.572, 20.329], ["Si", -4.691, 5.621, 17.022], ["Si", -2.378, 4.514, 17.783], ["Si", -4.757, 5.721, 19.539], ["Si", 0.046, 3.422, 21.119]]}}, "notes_on_the_results": {"doubts": ["In r²SCAN the guest hardly binds to this boundary, if at all, so it wouldn't gather there. Its site lies 3.5 Å from the plane, inside a grain."]}, "run_times": ["r²SCAN relaxation between two leads, in our DFT code (88 atoms): 13 s on one H200.", "r²SCAN relaxation of a bicrystal and its third vector, in our DFT code, 2 runs (144 atoms): 130 to 223 s each on 32 vCPUs (AMD EPYC, AMD EPYC 9755).", "r²SCAN relaxation between two leads, in our DFT code, 2 runs (88 to 176 atoms): 61 to 185 s each on 32 vCPUs (AMD EPYC).", "r²SCAN transmission in our DFT code, 3 runs (128 to 256 atoms): 2,066 to 2,767 s each on 32 vCPUs (AMD EPYC, AMD EPYC 9755, Intel Xeon).", "PBEsol transmission in our DFT code, 3 runs (128 to 256 atoms): 810 to 4,859 s each on 32 vCPUs (AMD EPYC, AMD EPYC 9755, Intel Xeon).", "LAK transmission in our DFT code, 3 runs (128 to 256 atoms): 1,515 to 4,253 s each on 32 vCPUs (AMD EPYC, Intel Xeon).", "r²SCAN relaxation of a bicrystal and its third vector, in our DFT code, 2 runs (72 atoms): 75 to 179 s each on 16 vCPUs (Intel Xeon, Intel Xeon 6975P-C)."]}